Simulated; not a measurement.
{"series": "Ions by the loss of PH3 from GaMeₙ(PH3), in the gas", "what_changes": "the number of Me ligands, n", "about": "These values are gathered from the members' own records, and the series may have further members that aren't given here. A pair of members is compared in the methods that have both. The methods disagree on it if two put it in opposite orders, each by more than any stated margin, and it's otherwise too close to tell if one is within that margin. Signs are counted likewise. A percentage is null where the mean size is within the margin. Agreement between methods doesn't show that they're right.", "quantities": [{"quantity": "the threshold at 0 K of dissociative ionisation, in eV", "methods_and_checks": ["A threshold is the least energy that an electron has to bring for the parts at rest, with no barrier or resonance calculated, and a negative one means that the step gives out energy. Single points in PySCF, in a triple-zeta basis with diffuse functions (quadruple zeta for CCSD(T)), on ωB97X-D3(BJ) structures, with a shared spin–orbit shift and, unless the value is vertical, zero-point energy. A member may never have been made. Each ion has the lowest form that any start reached. Other isomers weren't searched for, and may lie lower. The check that follows covers only the members that are marked as within it. On 16 measured thresholds of dissociative ionisation (of halomethanes, three hydrides and three carbonyls), ωB97M-V is off by a mean of 0.25 eV (2.1%), which passes the limit of 3% that was set beforehand, as do its trends."], "members": [{"member": "e⁻ + Ga(PH3) → Ga⁺ + PH3 + 2 e⁻", "ωB97M-V": 6.05, "PBE0-D3(BJ)": 6.37, "r²SCAN-D4": 6.54, "B2GP-PLYP-D3(BJ)": 6.2, "CCSD(T)": 6.13}, {"member": "e⁻ + GaMe(PH3) → GaMe⁺ + PH3 + 2 e⁻", "ωB97M-V": 7.91, "PBE0-D3(BJ)": 7.88, "r²SCAN-D4": 7.87, "B2GP-PLYP-D3(BJ)": 7.91, "CCSD(T)": 7.98}, {"member": "e⁻ + GaMe2(PH3) → GaMe2⁺ + PH3 + 2 e⁻", "ωB97M-V": 6.1, "PBE0-D3(BJ)": 6.27, "r²SCAN-D4": 6.4, "B2GP-PLYP-D3(BJ)": 6.19, "CCSD(T)": 6.24}, {"member": "e⁻ + GaMe3(PH3) → GaMe3⁺ + PH3 + 2 e⁻", "ωB97M-V": 8.83, "PBE0-D3(BJ)": 8.78, "r²SCAN-D4": 8.68, "B2GP-PLYP-D3(BJ)": 8.87, "CCSD(T)": 8.96}], "agreement": {"margin": 0.05, "all methods": {"on_each_member's_sign": {"agree": 4, "disagree": 0}, "on_each_pair's_order": {"agree": 5, "disagree": 1}}, "PBE0-D3(BJ) against ωB97M-V": {"on_each_member's_sign": {"agree": 4, "disagree": 0}, "on_each_pair's_order": {"agree": 5, "disagree": 0, "too_close_to_tell": 1}, "mean_difference": 0.102, "mean_absolute_difference_as_percent_of_the_mean_size": 2.0, "mean_absolute_difference_in_changes_between_members_as_percent_of_their_mean_size": 12.9}, "r²SCAN-D4 against ωB97M-V": {"on_each_member's_sign": {"agree": 4, "disagree": 0}, "on_each_pair's_order": {"agree": 5, "disagree": 0, "too_close_to_tell": 1}, "mean_difference": 0.15, "mean_absolute_difference_as_percent_of_the_mean_size": 3.4, "mean_absolute_difference_in_changes_between_members_as_percent_of_their_mean_size": 22.3}, "B2GP-PLYP-D3(BJ) against ωB97M-V": {"on_each_member's_sign": {"agree": 4, "disagree": 0}, "on_each_pair's_order": {"agree": 5, "disagree": 0, "too_close_to_tell": 1}, "mean_difference": 0.07, "mean_absolute_difference_as_percent_of_the_mean_size": 1.0, "mean_absolute_difference_in_changes_between_members_as_percent_of_their_mean_size": 4.9}, "CCSD(T) against ωB97M-V": {"on_each_member's_sign": {"agree": 4, "disagree": 0}, "on_each_pair's_order": {"agree": 5, "disagree": 0, "too_close_to_tell": 1}, "mean_difference": 0.105, "mean_absolute_difference_as_percent_of_the_mean_size": 1.5, "mean_absolute_difference_in_changes_between_members_as_percent_of_their_mean_size": 2.6}}}, {"quantity": "the threshold at 0 K of dissociative attachment, with the electron on what remains, in eV", "methods_and_checks": ["A threshold is the least energy that an electron has to bring for the parts at rest, with no barrier or resonance calculated, and a negative one means that the step gives out energy. Single points in PySCF, in a triple-zeta basis with diffuse functions (quadruple zeta for CCSD(T)), on ωB97X-D3(BJ) structures, with a shared spin–orbit shift and, unless the value is vertical, zero-point energy. A member may never have been made. Each ion has the lowest form that any start reached. Other isomers weren't searched for, and may lie lower. Thresholds of attachment aren't checked against measurements."], "members": [{"member": "e⁻ + Ga(PH3) → Ga⁻ + PH3", "note": "One determinant may give only part of the spin–orbit lowering of the free Ga⁻, so thresholds that produce it may be too high.", "ωB97M-V": -0.04, "PBE0-D3(BJ)": 0.0, "r²SCAN-D4": -0.04, "B2GP-PLYP-D3(BJ)": 0.08, "CCSD(T)": -0.1}, {"member": "e⁻ + GaMe2(PH3) → GaMe2⁻ + PH3", "ωB97M-V": -0.77, "PBE0-D3(BJ)": -0.52, "r²SCAN-D4": -0.49, "B2GP-PLYP-D3(BJ)": -0.62, "CCSD(T)": -0.77}, {"member": "e⁻ + GaMe3(PH3) → GaMe3⁻ + PH3", "ωB97M-V": 0.45, "PBE0-D3(BJ)": 0.46, "r²SCAN-D4": 0.37, "B2GP-PLYP-D3(BJ)": 0.53, "CCSD(T)": 0.41}], "agreement": {"margin": 0.05, "all methods": {"on_each_member's_sign": {"agree": 2, "disagree": 1}, "on_each_pair's_order": {"agree": 3, "disagree": 0}}, "PBE0-D3(BJ) against ωB97M-V": {"on_each_member's_sign": {"agree": 2, "disagree": 0, "too_close_to_tell": 1}, "on_each_pair's_order": {"agree": 3, "disagree": 0}, "mean_difference": 0.1, "mean_absolute_difference_as_percent_of_the_mean_size": 23.8, "mean_absolute_difference_in_changes_between_members_as_percent_of_their_mean_size": 19.7}, "r²SCAN-D4 against ωB97M-V": {"on_each_member's_sign": {"agree": 2, "disagree": 0, "too_close_to_tell": 1}, "on_each_pair's_order": {"agree": 3, "disagree": 0}, "mean_difference": 0.0667, "mean_absolute_difference_as_percent_of_the_mean_size": 28.6, "mean_absolute_difference_in_changes_between_members_as_percent_of_their_mean_size": 29.5}, "B2GP-PLYP-D3(BJ) against ωB97M-V": {"on_each_member's_sign": {"agree": 2, "disagree": 0, "too_close_to_tell": 1}, "on_each_pair's_order": {"agree": 3, "disagree": 0}, "mean_difference": 0.117, "mean_absolute_difference_as_percent_of_the_mean_size": 27.8, "mean_absolute_difference_in_changes_between_members_as_percent_of_their_mean_size": 5.7}, "CCSD(T) against ωB97M-V": {"on_each_member's_sign": {"agree": 2, "disagree": 0, "too_close_to_tell": 1}, "on_each_pair's_order": {"agree": 3, "disagree": 0}, "mean_difference": -0.0333, "mean_absolute_difference_as_percent_of_the_mean_size": 7.9, "mean_absolute_difference_in_changes_between_members_as_percent_of_their_mean_size": 4.9}}}]}